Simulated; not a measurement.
{"property": "XPS core-level shifts at a defect", "host": "monoclinic HfO₂", "formula": "HfO2", "space_group": "P2_1/c", "defect": "In on a site of Hf", "symbol": "In_Hf(-1)", "charge": -1, "series": ["Core-level shifts of the host's atoms around a guest on a site of Hf in monoclinic HfO₂"], "method": "Every value is calculated by DFT, and not measured, in the plane-wave PAW program VASP 6.6.1. The cell has 144 sites, on a lattice from r²SCAN in our DFT code, with one mean-value k-point, a cutoff of 410 eV and the PAW files Hf_sv_GW, In_d and O. The start is the lowest state of this charge in an earlier search of many sites, shapes and spins, in r²SCAN and HSE06. Its relaxation is in the meta-GGA r²SCAN, as a closed shell. That state's bonds, charges and core levels are used to choose at most three atoms, within 5.5 Å of the defect. On that structure, r²SCAN, the screened hybrid HSE06 and the GGA PBEsol give each one's binding energy as the difference of two total energies (ΔSCF), without and with a whole core hole. Its electron leaves the cell, the valence electrons relax, and the atoms and the other core electrons are held. The hole has no spin, and there is no spin–orbit coupling. Such an energy holds a constant of the PAW file, so only its shift is given, from a reference in the same supercell. Our own code aligns each cell with the perfect one by its far atoms' core levels, and takes out the potential of a charged defect's images, as Kumagai and Oba's point charges (Phys. Rev. B 89, 195205) in the crystal's calculated static permittivity. Bader charges are from critic2, with the smooth valence density summed in the whole density's basins, so they can differ from all-electron ones. The warm-ups start from neutral atoms' density, which in a charged cell draws a harmless warning from VASP's mixer (BRMIX).", "definitions": "A positive shift is to a higher binding energy. It's that between two peaks of one sample, with one Fermi level, in the limit of few defects. A defect that moves the Fermi level also moves all the peaks together, which isn't counted. A charged defect's own potential is counted, with no screening by free carriers or by a nearby defect of the other sign. The initial-state part is from the Kohn–Sham core level in the ground state, and the screening part is the rest, which is negative where the electrons screen the hole better than at the reference. The final state is the one that an SCF with a closed shell reached, and there are no satellites, widths or intensities. Few atoms lie beside a dilute defect, so a shift doesn't show that its peak could be seen. A small v is a vacancy.", "lab_check": "This method missed its lab check, whose mark was a mean miss of 25%. On 36 shifts of a host's atom with one or two known bonds changed, r²SCAN's mean miss was 0.63 eV, or 56% of the measured shifts' mean size (59% in HSE06 and 52% in PBEsol). Of the 34 that were measured at 0.3 eV or more, it gave 33 the right sign and 1 almost no shift, but it gave the smaller shift of Si–H in silicon the wrong sign. All are lines of O, C, Si, Ge or As, so no metal's line was checked, and none was measured at a lone defect in a bulk crystal. They are of the same bond at a surface, at an interface or in a film, where its strain, screening and charge differ. Our shift was too large in 13 of the 14 where our defect was charged (mostly O–H), and too small in 15 of the 22 where it was neutral. On 6 shifts between two forms of a guest, mostly in heavily doped or implanted samples, r²SCAN's mean miss was 2.55 eV (89%), with every sign right. Most of that miss is from two shifts in SiO₂ between forms of opposite charge, which it made about 2.5 times too large.", "known_error": "In our tests in r²SCAN, a cell about twice as large moved 35 shifts at 16 charged defects by a mean 0.02 eV (1.5% of their mean size) and at most 0.08, and 12 shifts at 6 neutral ones by a mean 0.04 eV (6%) and at most 0.15, at a deep defect in silicon. A cutoff of 600 eV with harder PAW files for the light elements moved 20 shifts by a mean 0.01 eV (0.7%). Like atoms' core levels in the perfect cells differ by up to 0.04 eV, and mostly by under 0.01, so a shift of under 0.1 eV means little. Searching 61 defects again, with three times the random moves, found a lower state at 7 of their 183 stable charges (4%).", "notes": ["In's own line isn't given, as this defect is the reference for In's other forms in this crystal.", "In our tests on a few gas molecules, this PAW file for Hf, with its frozen core, made Hf 4f shifts from the HfO₂ molecule's line about 0.3 eV (19%) larger than all-electron ΔSCF's in PySCF."], "lines": [{"line": "O 1s", "atom": "O8", "which": "the O whose bonds the defect changes most, or one of several such, which is on or near a site of its own, 2.4 Å from the nearest part of the defect", "neighbours_in_r²SCAN": "3 Hf at 2.11 to 2.19 Å and 1 In at 2.39 Å", "Bader_charge_in_r²SCAN_e": -1.34, "against": "the line of O on the same kind of site in the perfect crystal", "shift_eV": {"r²SCAN": -0.54, "HSE06": -0.56, "PBEsol": -0.53}, "shift_from_the_mean_line_of_all_its_sites_eV": {"r²SCAN": -0.3, "HSE06": -0.3, "PBEsol": -0.29}, "agreement_between_methods": "The three methods agree on the sign. They span 0.03 eV, or 6% of their mean size.", "parts_in_r²SCAN_eV": {"initial_state": -0.49, "screening": -0.05}, "alignment_and_images_included_in_r²SCAN_eV": -0.17, "reference_sites_in_r²SCAN": [{"is_this_atom's": true, "share": 0.5, "neighbours": "4 Hf at 2.14 to 2.25 Å", "Bader_charge_e": -1.35, "shift_from_the_mean_eV": 0.24}, {"share": 0.5, "neighbours": "3 Hf at 2.04 to 2.14 Å", "Bader_charge_e": -1.29, "shift_from_the_mean_eV": -0.24}]}, {"line": "Hf 4f", "atom": "Hf17", "which": "of the Hf at and around the defect, the one with the largest initial-state shift, which is on or near a site of its own, 3.9 Å from the nearest part of the defect", "neighbours_in_r²SCAN": "7 O at 1.99 to 2.27 Å", "Bader_charge_in_r²SCAN_e": 2.63, "against": "the line of Hf in the perfect crystal", "shift_eV": {"r²SCAN": -0.3, "HSE06": -0.31, "PBEsol": -0.29}, "agreement_between_methods": "The three methods agree on the sign. They span 0.02 eV, or 7% of their mean size.", "parts_in_r²SCAN_eV": {"initial_state": -0.3, "screening": 0.0}, "alignment_and_images_included_in_r²SCAN_eV": -0.16, "reference_sites_in_r²SCAN": [{"neighbours": "7 O at 2.04 to 2.25 Å", "Bader_charge_e": 2.65}]}], "structure_in_r²SCAN": {"shape": "One In lies on a 7-fold site of Hf, with 7 O at 2.10 to 2.39 Å.", "largest_force_eV_per_Å": 0.02, "triplet_above_the_closed_shell_at_this_structure_and_k_point_eV": 4.69, "nearest_and_most_shifted_atoms": {"columns": "atom, x, y and z (Å from the defect's middle), Bader charge (e), and initial-state shift (eV; Hf 4f and O 1s) from its own site in the perfect crystal, or for one of the defect's own atoms from its reference", "rows": ["In1 0.000 0.000 0.000 +2.01 –", "O2 1.787 -1.067 0.297 -1.28 -0.39", "O3 1.155 1.604 -0.753 -1.28 -0.45", "O4 -0.702 -1.452 -1.463 -1.33 -0.28", "O5 0.754 0.712 1.967 -1.29 -0.47", "O6 -1.639 1.180 1.003 -1.35 -0.44", "O7 -1.146 -1.560 1.209 -1.33 -0.28", "O8 -1.215 1.136 -1.712 -1.34 -0.49", "Hf9 2.446 -0.391 2.169 +2.64 -0.30", "Hf10 -2.238 -2.539 -0.445 +2.65 -0.21", "Hf11 -0.449 2.190 2.596 +2.64 -0.28", "Hf12 0.410 2.193 -2.616 +2.64 -0.30", "Hf13 -2.658 -0.381 2.161 +2.65 -0.21", "Hf14 -2.216 2.612 -0.441 +2.65 -0.22", "Hf15 -1.805 -0.378 -3.052 +2.65 -0.25", "O16 -3.429 -1.044 0.274 -1.30 -0.21", "Hf17 2.886 -2.549 -0.446 +2.63 -0.30"]}, "primitive_cell_Å": ["5.1136 0.0000 -0.0068", "0.0000 5.1816 0.0000", "-0.8647 0.0000 5.2237"], "supercell_matrix": [[-1, 2, -1], [1, 2, 1], [2, -1, -1]], "nearest_image_Å": 12.4}, "run_times": ["r²SCAN relaxation in VASP, with core levels and a triplet's single point (144 atoms): 991 s on 16 vCPUs (AMD EPYC).", "r²SCAN relaxation of the perfect cell in VASP, with core levels and Bader charges (144 atoms): 341 s on 16 vCPUs (AMD EPYC).", "r²SCAN single point in VASP, and its Bader charges in critic2, 2 runs (144 atoms): 274 to 371 s each on 16 vCPUs (AMD EPYC).", "r²SCAN single points without a core hole and with each, in VASP, from a semilocal warm-up, 3 runs (144 atoms): 580 to 1,383 s each on 16 vCPUs (AMD EPYC, Intel Xeon).", "HSE06 single point without a core hole, in VASP, from a semilocal warm-up, 2 runs (144 atoms): 1,096 to 1,487 s each on 16 vCPUs (AMD EPYC, Intel Xeon).", "HSE06 single point with a core hole, in VASP, from a semilocal warm-up, 5 runs (144 atoms): 1,018 to 1,667 s each on 16 vCPUs (AMD EPYC, Intel Xeon).", "PBEsol single points without a core hole and with each, in VASP, from a semilocal warm-up, 3 runs (144 atoms): 370 to 557 s each on 16 vCPUs (AMD EPYC).", "PBEsol single point without a core hole, in VASP, from a semilocal warm-up (144 atoms): 222 s on 16 vCPUs (AMD EPYC)."]}